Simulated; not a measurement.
{"formula": "Ca5RhAu4", "space_group": "P4/mmm", "property": "Mössbauer parameters", "of": {"nucleus": "197Au"}, "method": {"name": "r²SCAN", "program": "dft", "known_error": "Those of linear gold(I) were 11 to 38% too small, and those of square-planar gold(III) up to 1.9 mm/s off, most of all where the measured one is near zero."}, "notes": ["Spin–orbit coupling is left out, which can move the gradients at and beside Au. In our tests it moved some heavy elements' by next to nothing, and Bi's in Bi₂Se₃ by over half.", "The line was fitted to shifts from −1.47 to +2.45 mm/s, so one outside that range may be further off."], "caution": "Some of these results are doubtful; see the notes after them.", "values": {"sites": {"Au1": {"isomer_shift_mm_per_s": null, "quadrupole_splitting_mm_per_s": 0.56, "Vzz_1e21_V_per_m2": 5.28, "asymmetry": 0, "Vzz_axis": "along c"}, "Au2": {"isomer_shift_mm_per_s": null, "quadrupole_splitting_mm_per_s": -0.71, "Vzz_1e21_V_per_m2": -6.66, "asymmetry": 0, "Vzz_axis": "along c (towards a neighbouring Rh)"}}}, "structure": {"cell": {"a": 3.557, "c": 17.897}, "sites": [["Ca", "1a", 0, 0, 0], ["Ca", "2g", 0, 0, 0.2041], ["Ca", "2g", 0, 0, 0.4093], ["Rh", "1d", 0.5, 0.5, 0.5], ["Au", "2h", 0.5, 0.5, 0.1022], ["Au", "2h", 0.5, 0.5, 0.307]], "relaxed_in": "r²SCAN", "starting_structure": "a calculated one from the Alexandria database"}, "ground_state": {"method": "r²SCAN", "program": "dft", "energy_above_hull_meV_per_atom": 48, "magnetic_order": "none"}, "notes_on_the_results": {"notes": ["The parameters are for atoms at rest. Velocities are for the γ ray of 77.3 keV. The splitting has the sign of eQVzz, for the ground level's tabulated quadrupole moment Q of +547 mb (Stone, IAEA, INDC(NDS)-0833, 2021). A site's number counts its element's sites in the structure's order.", "At Au1 the isomer shift comes out as +6.65 mm/s.", "At Au1, a coarser mesh of k-points changes the quadrupole splitting by 0.06 mm/s.", "At Au2 the isomer shift comes out as +6.63 mm/s.", "At Au2, a coarser mesh of k-points changes the quadrupole splitting by 0.07 mm/s.", "By Löwdin's projections in the DFT code, Au1's d orbitals hold 9.70 electrons, and dxy + dx²−y² − (dxz + dyz)/2 − dz² is 0.00, with z along the axis of Vzz; Au2's d orbitals hold 9.71 electrons, and dxy + dx²−y² − (dxz + dyz)/2 − dz² is +0.01, with z along the axis of Vzz. These counts move charge from anions to cations, so they compare only between sites with like neighbours, and to about 0.03 electron. A positive imbalance makes Vzz more positive, but uneven p orbitals, which aren't counted, often outweigh it.", "The isomer shift is against a source in Pt, from the density at the nucleus by a straight line that is fitted to the measured shifts of 12 sites. It misses those by nearly a fifth of their range, so the shift isn't given as a value."]}, "run_times": {"this_property": ["r²SCAN single point with electric field gradients (10 atoms, 1,734 k-points): 48 s on 4 vCPUs (Intel Xeon).", "r²SCAN single point with electric field gradients on a coarser k-mesh as a check (10 atoms, 900 k-points): 32 s on 4 vCPUs (Intel Xeon).", "r²SCAN single point (10 atoms, 392 k-points): 35 s on 4 vCPUs (AMD EPYC).", "Together these used 7.7 vCPU-minutes."]}}